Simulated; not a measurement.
{"formula": "PbZr3O4F6", "space_group": "Fm-3m", "property": "infrared spectrum", "method": {"name": "r²SCAN, from the harmonic vibrations at Γ and the Born charges", "program": "dft", "known_error": "In our tests of r²SCAN on 200 measured infrared and Raman lines of 41 crystals, half of the frequencies were within 1.6% and nine in ten within 7%, soft ones worst, but no intensity was compared with a measurement."}, "notes": ["Only a few kinds of bond are examined in naming a mode's motion, so it may also stretch others.", "The lines are at their harmonic, transverse frequencies. Stability away from Γ wasn't calculated. Intensities are areas, averaged over directions and for a mole of the formula as it's written. A relative one has the largest as 100, and is null where symmetry forbids the line. Only the main shares of the kinetic energy are given.", "The values leave out spin–orbit coupling.", "The remaining notes are on the crystal's structure and ground state.", "The gap in r²SCAN is typically 20 to 30% too narrow, by our tests.", "With spin–orbit coupling a gap in r²SCAN is usually too narrow, so it needn't be nearer the real one than the gap without."], "structure": {"cell": {"a": 10.947}, "sites": [["Pb", "8c", 0.25, 0.25, 0.25], ["Zr", "24e", 0.2769, 0, 0], ["O", "32f", 0.3841, 0.3841, 0.3841], ["F", "48h", 0, 0.164, 0.164]], "relaxed_in": "r²SCAN", "starting_structure": "a calculated one from the Materials Project"}, "values": {"infrared_active_lines": 7, "strongest_line_cm-1": 374, "its_intensity_km_per_mol": 6485, "total_intensity_km_per_mol": 9650, "highest_polar_longitudinal_frequency_cm-1": 644, "lines": [{"frequency_cm-1": 55, "symmetry": "T2g", "relative_intensity": null, "raman_active": true, "kinetic_energy": "Pb 97%"}, {"frequency_cm-1": 67, "symmetry": "T1u", "relative_intensity": 6, "raman_active": false, "kinetic_energy": "Pb 66%, Zr 16%"}, {"frequency_cm-1": 123, "symmetry": "T1g", "relative_intensity": null, "raman_active": false, "kinetic_energy": "Zr 62%, F 34%"}, {"frequency_cm-1": 149, "symmetry": "T2u", "relative_intensity": null, "raman_active": false, "kinetic_energy": "F 90%"}, {"frequency_cm-1": 173, "symmetry": "Eg", "relative_intensity": null, "raman_active": true, "kinetic_energy": "Zr 97%"}, {"frequency_cm-1": 181, "symmetry": "Eu", "relative_intensity": null, "raman_active": false, "kinetic_energy": "F 93%"}, {"frequency_cm-1": 197, "symmetry": "T1g", "relative_intensity": null, "raman_active": false, "kinetic_energy": "F 68%, Zr 30%"}, {"frequency_cm-1": 203, "symmetry": "T1u", "relative_intensity": 32, "raman_active": false, "kinetic_energy": "F 63%, Zr 36%"}, {"frequency_cm-1": 219, "symmetry": "T2g", "relative_intensity": null, "raman_active": true, "kinetic_energy": "Zr 48%, O 46%"}, {"frequency_cm-1": 219, "symmetry": "T2u", "relative_intensity": null, "raman_active": false, "kinetic_energy": "Zr 88%"}, {"frequency_cm-1": 224, "symmetry": "Eg", "relative_intensity": null, "raman_active": true, "kinetic_energy": "F 97%"}, {"frequency_cm-1": 224, "symmetry": "T2g", "relative_intensity": null, "raman_active": true, "kinetic_energy": "F 84%, O 16%"}, {"frequency_cm-1": 300, "symmetry": "T1u", "relative_intensity": 0, "raman_active": false, "kinetic_energy": "F 63%, Zr 34%"}, {"frequency_cm-1": 303, "symmetry": "A2u", "relative_intensity": null, "raman_active": false, "kinetic_energy": "O 56%, F 44%"}, {"frequency_cm-1": 309, "symmetry": "A1g", "relative_intensity": null, "raman_active": true, "kinetic_energy": "Zr 61%, F 37%"}, {"frequency_cm-1": 316, "symmetry": "A2g", "relative_intensity": null, "raman_active": false, "kinetic_energy": "F 100%", "motion": "stretches Zr–F"}, {"frequency_cm-1": 332, "symmetry": "T1u", "relative_intensity": 6, "raman_active": false, "kinetic_energy": "F 45%, Zr 39%, O 15%"}, {"frequency_cm-1": 348, "symmetry": "T2g", "relative_intensity": null, "raman_active": true, "kinetic_energy": "F 99%"}, {"frequency_cm-1": 353, "symmetry": "T2u", "relative_intensity": null, "raman_active": false, "kinetic_energy": "F 95%", "motion": "stretches Zr–F"}, {"frequency_cm-1": 370, "symmetry": "A1g", "relative_intensity": null, "raman_active": true, "kinetic_energy": "F 62%, Zr 38%"}, {"frequency_cm-1": 374, "symmetry": "T1u", "relative_intensity": 100, "raman_active": false, "kinetic_energy": "F 35%, O 34%, Zr 31%", "motion": "stretches Zr–F and Zr–O"}, {"frequency_cm-1": 377, "symmetry": "T1g", "relative_intensity": null, "raman_active": false, "kinetic_energy": "F 56%, O 43%", "motion": "stretches Zr–F and Zr–O"}, {"frequency_cm-1": 395, "symmetry": "T2g", "relative_intensity": null, "raman_active": true, "kinetic_energy": "Zr 48%, O 41%"}, {"frequency_cm-1": 401, "symmetry": "Eu", "relative_intensity": null, "raman_active": false, "kinetic_energy": "O 93%", "motion": "stretches Zr–O"}, {"frequency_cm-1": 421, "symmetry": "T1g", "relative_intensity": null, "raman_active": false, "kinetic_energy": "O 49%, F 42%", "motion": "stretches Zr–F and Zr–O"}, {"frequency_cm-1": 421, "symmetry": "Eg", "relative_intensity": null, "raman_active": true, "kinetic_energy": "F 90%", "motion": "stretches Zr–F"}, {"frequency_cm-1": 429, "symmetry": "A2u", "relative_intensity": null, "raman_active": false, "kinetic_energy": "F 56%, O 44%"}, {"frequency_cm-1": 464, "symmetry": "T1u", "relative_intensity": 0, "raman_active": false, "kinetic_energy": "O 55%, F 43%", "motion": "stretches Zr–F"}, {"frequency_cm-1": 535, "symmetry": "T2g", "relative_intensity": null, "raman_active": true, "kinetic_energy": "O 98%", "motion": "stretches Zr–O"}, {"frequency_cm-1": 557, "symmetry": "A1g", "relative_intensity": null, "raman_active": true, "kinetic_energy": "O 97%"}, {"frequency_cm-1": 564, "symmetry": "T2u", "relative_intensity": null, "raman_active": false, "kinetic_energy": "O 95%", "motion": "stretches Zr–O"}, {"frequency_cm-1": 613, "symmetry": "T1u", "relative_intensity": 5, "raman_active": false, "kinetic_energy": "O 79%, F 19%", "motion": "stretches Zr–O"}, {"frequency_cm-1": 664, "symmetry": "Eg", "relative_intensity": null, "raman_active": true, "kinetic_energy": "O 87%", "motion": "stretches Zr–O"}]}, "ground_state": {"method": "r²SCAN", "program": "dft", "energy_above_hull_meV_per_atom": 0, "magnetic_order": "none"}, "notes_on_the_results": {"notes": ["By symmetry, the optical modes are 3A1g + 4Eg + 6T2g, seen in Raman spectra alone; 7T1u, seen in infrared spectra alone; and A2g + 2A2u + 2Eu + 4T1g + 4T2u, seen in neither.", "The Born charges, as means over directions and each element's atoms, are 3.41 for Pb, 5.10 for Zr, −2.34 for O and −1.56 for F. A line's dipole needn't follow from the mean Born charges, since their principal values run from −2.81 to −0.83 for F. A flat surface's strongest phonon polariton, at which the permittivity is −1, lies at 546 cm⁻¹."]}, "run_times": {"this_property": ["r²SCAN DFPT Γ-point phonons, permittivity and Born charges with their ground state (28 atoms, 3×3×3 k-mesh, further k-points of its own for the field's response): 34 s on 16 vCPUs (AMD EPYC)."]}}